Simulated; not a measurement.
{"formula": "CaCuCrSe3", "space_group": "P2_1/m", "property": "refractive index and optical absorption", "method": {"name": "r²SCAN by independent particles, moved to HSE06's gap, without excitons, local fields, phonons or spin–orbit coupling", "program": "dft", "known_error": "We have no test on magnets, and in our tests on 54 other crystals with direct gaps over 1.2 eV, it missed the refractive index measured below the gap by 3% on average."}, "notes": ["HSE06 can open a false gap in a magnetic chalcogenide, pnictide or intermetallic compound of V, Cr, Fe, Co or Ni that is really a metal, or make a real gap far too wide: in one of our tests three times the measured one.", "The onsets share the error of HSE06's gap. In our tests on 44 magnetic insulators of 3d metals, HSE06 missed the measured gap, mostly an edge of absorption, by 0.7 eV on average, and was usually too wide.", "The remaining notes are on the crystal's structure and ground state.", "r²SCAN can choose the wrong magnetic order, or give one to a crystal that really has none."], "caution": "Some of these results are doubtful; see the notes after them.", "values": {"refractive_index_at_long_wavelengths": 3.0, "electronic_permittivity": 8.99, "refractive_index_at_589_nm": 3.72, "refractive_index_at_589_nm_by_polarisation": {"at 7° from a": 3.42, "along b": 3.76, "nearly perpendicular to the ab plane": 3.96}, "birefringence_at_long_wavelengths": 0.205, "birefringence_at_589_nm": 0.534, "abbe_number": null, "onset_of_direct_absorption_at_1_per_μm_eV": 1.33, "onset_above_band_gap_eV": 0.43, "onset_of_direct_absorption_at_10_per_μm_eV": 2.08, "direct_absorption_at_589_nm_per_μm": 11, "efficiency_of_an_ideal_solar_cell_0.5_μm_thick_by_direct_absorption_percent": 20.3}, "structure": {"cell": {"a": 7.676, "b": 3.832, "c": 8.618, "beta": 104}, "sites": [["Ca", "2e", 0.1946, 0.25, 0.2567], ["Cu", "2e", 0.0769, 0.25, 0.5842], ["Cr", "2e", 0.6682, 0.25, 0.1569], ["Se", "2e", 0.1137, 0.25, 0.8715], ["Se", "2e", 0.5588, 0.25, 0.854], ["Se", "2e", 0.7426, 0.25, 0.4675]], "relaxed_in": "r²SCAN", "starting_structure": "a calculated one from the Open Quantum Materials Database"}, "ground_state": {"method": "r²SCAN", "program": "dft", "energy_above_hull_meV_per_atom": 64, "magnetic_order": "antiferromagnetic"}, "notes_on_the_results": {"notes": ["Every transition is moved up by 0.61 eV, which makes the least direct gap 1.12 eV, as in HSE06. The band gap in HSE06 is 0.90 eV, and without phonons nothing is absorbed between the two.", "The transition across r²SCAN's least direct gap is weak: its Kane energy 2|p|²/m is 0.07 eV, as a mean over polarisations. That is summed over the 2 transitions within about 0.03 eV of the lowest. The first transition at that point whose mean Kane energy is 1 eV or more lies 1.33 eV higher.", "Some polarisation reaches 1 per μm at 1.17 eV, and at 1.68 eV all of them do, a spread of 0.51 eV. The first polarisation lies along b and the last at 25° from c, 90° apart.", "Up to 8 eV, the mean ε₂, smoothed by 0.1 eV, has peaks of 7.2 at 2.4 eV, 7.8 at 3.6 eV and 8.0 at 4.9 eV.", "Light of 589 nm lies above the direct gap, so the index there is the real part of a complex one, which we haven't tested and which can change fast with the wavelength. The mean index doesn't rise from 656 nm to 486, where it is 3.48 and 3.20, so it has no Abbe number.", "Sunlight (AM1.5G) offers 52.1 mA/cm² above the band gap of 0.90 eV, of which a film 500 nm thick on a mirror, with no reflection at its front, absorbs 36.3 by direct transitions. With only the radiative loss of a perfect absorber with that gap, a film's efficiency would be 20.3%. That is as uncertain as the absorption near the edge.", "The shift exceeds the gap that it corrects, so the strength of the absorption near the edge is uncertain. Where that absorption is strong, the index is uncertain too, even at long wavelengths. In a magnet one shift for all transitions is crude, and those within an ion's own shell, which colour many such crystals, are missing.", "The remaining notes are on the crystal's structure and ground state.", "Calculated moments can open a gap as narrow as this crystal's in one that is really a metal, as r²SCAN's do in TaSe₂, though a real gap may also be wider."]}, "run_times": {"this_property": ["HSE06 single point with band energies, 2 runs (24 atoms, 18 k-points, bands at 9 k-points, spin-polarised): 66 to 69 s each on 32 vCPUs (AMD EPYC).", "PBEsol+U single point, 6 runs (24 atoms, 8 k-points, spin-polarised): 14 to 21 s each on 4 vCPUs (AMD EPYC), summing to 1.8 min.", "PBEsol+U search for the lowest filling of the orbitals (24 atoms, 8 k-points, spin-polarised, light settings): 2.4 min on 4 vCPUs (AMD EPYC).", "r²SCAN single point with independent-particle optics (24 atoms, 80 k-points, 40-point k-mesh for the optics, 316 bands, k·p interpolation between the k-points, spin-polarised): 1.9 min on 16 vCPUs (AMD EPYC).", "r²SCAN single point with independent-particle optics (24 atoms, 80 k-points, 1 k-point for the optics, 74 empty bands, spin-polarised): 93 s on 16 vCPUs (AMD EPYC).", "Together these used 2.4 vCPU-hours."]}}